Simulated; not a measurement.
{"material": "amorphous SiO₂/largely crystalline HfO₂ with an oxide layer of 75% Ra and 25% Ta", "family": "dipole layers between amorphous silica and largely crystalline hafnia", "design": {"dopant": "Ra", "codopant": "Ta", "share": 25}, "added_cations_1e14_per_cm2": {"Ra": 5.44, "Ta": 1.81}, "method": "Learned potentials made this structure. NEP89 quenched the two films, and PET-MAD relaxed them, and then, with every mass set to 25 u, melted the middle of the stack at 5000 K, held it at 3200 K for 4.5 ps, cooled it to 1400 K in 9 ps and then to 100 K, and relaxed it. r²SCAN at 500 eV (PAW, Γ point, dipole correction) then relaxed it for up to 12 steps, towards 0.12 eV/Å. Atoms tagged 0 stayed where the potentials put them, and those tagged 2 moved as one body. The undoped stacks' and crystalline oxides' values were calculated beforehand in the DFT code, with the same PAW files. A threshold shift is the vacuum step of a blank, which is the same stack with a layer of HfO₂, less this stack's.", "check_against_measurements": "This method missed its check: for six elements, differences between mean shifts were 0.32 V off, where 0.25 was allowed and predicting no change gives 0.44. That supports a large change's direction, and not its size. The other quantities are unchecked. No measured shift was compared for Ra.", "limits": "There is no silicon channel, gate metal or fixed charge, and the layer was put at the interface by hand. The potentials have no explicit long-range electrostatics. PET-MAD's energies favour large dipoles more than r²SCAN's do, so it probably exaggerates differences between layers. The slab's free faces can set its gap. The melt's height is fixed by an assumed volume for each oxide, which the added thickness mostly repeats.", "note": "This is one small glass. Its step scatters from glass to glass by 0.6 to 1.2 V, depending on the layer, so only the mean of many is a prediction. A state's shares are as the DFT code divides it among the atoms, and another division would give other shares.", "zero_of_the_shifts": "The blank only adds HfO₂ to HfO₂, which should shift nothing, yet its vacuum step lies 0.26 ± 0.05 V from that of the stack with no layer, for an unknown cause. So the zero of these shifts is unsure by about that much, and those from the blank were mostly more negative than the measured ones.", "threshold_shift_of_all_cells_V": {"mean": -0.951, "standard_error": 0.089, "cells": 128, "mean_from_the_stack_with_no_layer": -0.686}, "r2SCAN": {"vacuum_step_hafnia_less_silica_eV": -0.84, "slab_gap_eV": 3.281, "highest_filled_state_shares": {"O": 0.92, "Si": 0.08, "Hf": 0.0, "Ra": 0.0, "Ta": 0.0}, "lowest_empty_state_shares": {"O": 0.58, "Si": 0.35, "Hf": 0.0, "Ra": 0.06, "Ta": 0.01}, "threshold_shift_V": -0.786, "largest_force_left_eV_per_angstrom": 0.353, "dopants": {"Ra": {"effective_coordination_number": 6.23, "oxygen_bond_angstrom": 2.817, "share_of_its_oxygens_on_Si": 0.22, "share_of_its_oxygens_on_Hf": 0.67}, "Ta": {"effective_coordination_number": 4.13, "oxygen_bond_angstrom": 1.877, "share_of_its_oxygens_on_Si": 0.44, "share_of_its_oxygens_on_Hf": 0.22}}, "Si_O_Si_bridges": 44, "oxygens_on_one_Si": 7, "O_O_bonds": 0}, "structure_from_the_learned_potentials": {"cell_angstrom": [10.5, 10.5, 30.0], "elements": "O Si O O O O O O O O O O O Si Si Si O O Si Si O O O O Si Si O Si Si O Si O Si O O O O Si O Si Si O O O Si O O O O O Si O O O O O O O Si O Si O Si O O Si Si Si Si O O O O Hf O O O Hf O O O Hf O O Hf O O Hf Hf O O Hf O O O O Hf O O O O Hf Hf O Hf O Hf Hf O Hf O O O Hf O O Hf O O Hf O O O Hf Hf O Hf O O O O Hf Hf O O Hf O O O O O Hf O O O Ra O Ra O O Ra O O Ta Ra Ra Ta O O O O O Ra", "tags": "1001100011101111001100100000111001101100011111010110100111100001110011001211212221112211222111111221212222212112122211212211211122122112211122211111111111111111111", "positions_angstrom": [[6.805, 9.206, 12.837], [8.002, 7.991, 6.112], [7.133, 3.147, 7.483], [7.918, 6.593, 9.608], [1.223, 6.729, 10.32], [8.863, 3.274, 5.575], [6.727, 7.056, 5.725], [1.797, 2.548, 8.562], [2.195, 7.352, 12.566], [4.799, 5.2, 13.32], [1.942, 8.498, 8.232], [3.029, 1.208, 6.648], [9.329, 10.262, 12.092], [5.665, 10.096, 12.054], [10.043, 3.737, 11.806], [2.069, 3.905, 13.185], [7.755, 9.486, 5.45], [6.931, 1.698, 5.226], [5.87, 5.089, 12.12], [2.722, 8.728, 11.775], [6.109, 5.636, 7.858], [7.339, 0.576, 7.586], [0.029, 3.38, 10.319], [2.779, 5.827, 8.464], [5.842, 5.8, 6.271], [6.678, 1.872, 8.353], [9.803, 2.257, 8.031], [6.895, 0.259, 6.028], [4.663, 8.948, 9.469], [2.312, 4.758, 11.8], [1.368, 6.071, 11.762], [10.271, 7.116, 8.243], [10.006, 3.238, 6.712], [1.341, 9.53, 11.468], [6.057, 3.528, 11.802], [5.298, 10.439, 6.03], [5.646, 5.748, 10.639], [7.09, 2.365, 11.476], [10.113, 4.796, 7.158], [2.876, 5.554, 6.864], [8.895, 7.682, 8.901], [7.178, 2.031, 9.894], [3.157, 3.613, 16.451], [8.427, 10.48, 14.642], [8.415, 9.619, 13.307], [0.599, 3.104, 12.914], [8.03, 8.326, 7.696], [3.45, 8.246, 10.376], [1.516, 6.285, 6.279], [4.06, 9.516, 12.538], [10.34, 9.906, 10.83], [4.183, 9.732, 8.195], [6.361, 1.079, 12.222], [0.881, 2.665, 6.063], [4.234, 6.1, 6.14], [9.508, 8.783, 9.981], [2.095, 4.942, 14.406], [5.512, 9.91, 10.466], [2.029, 7.195, 9.003], [3.01, 3.944, 6.67], [10.464, 6.344, 6.819], [6.355, 4.455, 5.456], [4.367, 0.51, 7.233], [10.335, 5.389, 12.076], [0.154, 0.76, 9.994], [6.321, 6.359, 9.288], [2.219, 2.569, 6.982], [7.271, 3.165, 5.87], [0.355, 2.19, 9.253], [5.613, 7.77, 9.033], [9.401, 7.14, 5.813], [5.075, 1.674, 8.136], [3.936, 9.894, 20.643], [9.188, 9.981, 24.346], [0.203, 10.038, 20.436], [5.787, 1.079, 19.268], [5.688, 8.517, 22.953], [9.391, 8.297, 20.23], [2.188, 0.74, 22.766], [2.189, 3.265, 22.954], [7.439, 0.774, 24.722], [5.946, 10.329, 20.742], [1.826, 1.514, 18.947], [0.328, 7.278, 21.141], [7.437, 7.398, 23.242], [3.937, 6.025, 24.714], [9.608, 1.169, 18.522], [3.968, 4.995, 17.824], [2.189, 9.982, 24.347], [3.939, 8.833, 24.774], [9.186, 0.734, 22.763], [5.532, 2.986, 20.374], [7.253, 1.915, 21.174], [10.411, 3.817, 17.443], [3.024, 6.878, 17.74], [7.697, 7.148, 21.157], [9.052, 5.194, 20.772], [3.939, 0.775, 24.718], [2.189, 8.515, 22.955], [6.967, 4.663, 20.465], [5.689, 5.991, 22.761], [2.471, 5.498, 20.77], [3.938, 2.15, 23.247], [9.188, 3.26, 22.958], [5.688, 4.734, 24.343], [7.435, 3.584, 24.773], [3.937, 7.401, 23.244], [0.604, 3.216, 19.195], [7.437, 8.832, 24.769], [3.98, 8.34, 18.918], [3.891, 1.999, 21.131], [0.44, 3.582, 24.773], [2.271, 4.541, 18.942], [5.689, 9.983, 24.346], [9.19, 8.512, 22.955], [0.436, 6.023, 24.723], [9.152, 1.194, 20.531], [3.736, 7.148, 20.88], [9.192, 5.984, 22.762], [2.216, 0.446, 20.664], [2.183, 5.989, 22.764], [3.939, 3.584, 24.772], [0.515, 1.957, 21.127], [0.578, 10.276, 18.167], [0.438, 7.395, 23.248], [4.791, 9.129, 17.269], [5.808, 6.389, 20.564], [9.1, 8.12, 13.554], [0.439, 8.831, 24.774], [7.438, 6.026, 24.714], [5.404, 6.272, 18.623], [2.188, 4.733, 24.346], [7.437, 2.147, 23.248], [1.128, 0.11, 16.354], [4.296, 4.685, 20.758], [0.439, 2.146, 23.247], [5.688, 3.267, 22.952], [8.025, 9.919, 20.434], [2.265, 9.444, 18.896], [9.122, 6.319, 19.163], [5.691, 0.741, 22.765], [9.188, 4.732, 24.346], [0.436, 0.772, 24.718], [7.063, 7.301, 15.402], [9.764, 8.716, 18.232], [7.468, 9.538, 17.061], [3.185, 2.803, 13.557], [7.561, 4.416, 17.542], [5.462, 2.627, 15.286], [9.128, 3.324, 19.877], [3.925, 1.2, 17.207], [5.207, 3.493, 18.466], [0.578, 4.672, 20.742], [4.249, 3.892, 14.888], [0.495, 6.357, 17.008], [4.245, 7.605, 15.075], [8.168, 6.574, 14.147], [7.252, 5.733, 12.728], [8.574, 2.979, 12.024], [4.955, 5.342, 16.031], [9.176, 5.406, 15.095], [5.85, 8.473, 19.862], [10.356, 2.037, 15.342]]}, "structure_after_r2SCAN": {"cell_angstrom": [10.5, 10.5, 30.0], "elements": "O Si O O O O O O O O O O O Si Si Si O O Si Si O O O O Si Si O Si Si O Si O Si O O O O Si O Si Si O O O Si O O O O O Si O O O O O O O Si O Si O Si O O Si Si Si Si O O O O Hf O O O Hf O O O Hf O O Hf O O Hf Hf O O Hf O O O O Hf O O O O Hf Hf O Hf O Hf Hf O Hf O O O Hf O O Hf O O Hf O O O Hf Hf O Hf O O O O Hf Hf O O Hf O O O O O Hf O O O Ra O Ra O O Ra O O Ta Ra Ra Ta O O O O O Ra", "tags": "1001100011101111001100100000111001101100011111010110100111100001110011001211212221112211222111111221212222212112122211212211211122122112211122211111111111111111111", "positions_angstrom": [[6.803, 9.056, 12.655], [8.002, 7.991, 6.112], [7.133, 3.147, 7.483], [7.903, 6.606, 9.608], [1.187, 6.679, 10.288], [8.863, 3.274, 5.575], [6.727, 7.056, 5.725], [1.797, 2.548, 8.562], [2.134, 7.277, 12.522], [4.822, 4.976, 13.146], [1.936, 8.464, 8.215], [3.029, 1.208, 6.648], [9.335, 10.217, 12.097], [5.651, 10.009, 12.019], [9.989, 3.651, 11.826], [2.041, 3.781, 13.14], [7.755, 9.486, 5.45], [6.931, 1.698, 5.226], [5.866, 4.894, 11.943], [2.689, 8.655, 11.766], [6.109, 5.636, 7.858], [7.339, 0.576, 7.586], [0.005, 3.333, 10.334], [2.779, 5.827, 8.464], [5.842, 5.8, 6.271], [6.678, 1.872, 8.353], [9.803, 2.257, 8.031], [6.895, 0.259, 6.028], [4.625, 8.913, 9.448], [2.224, 4.694, 11.775], [1.292, 6.004, 11.726], [10.271, 7.116, 8.243], [10.006, 3.238, 6.712], [1.34, 9.498, 11.452], [5.961, 3.364, 11.465], [5.298, 10.439, 6.03], [5.577, 5.737, 10.568], [7.087, 2.236, 11.426], [10.113, 4.796, 7.158], [2.876, 5.554, 6.864], [8.895, 7.682, 8.901], [7.267, 1.873, 9.854], [3.441, 2.78, 16.122], [8.419, 10.056, 14.618], [8.392, 9.368, 13.196], [0.536, 3.038, 12.932], [8.03, 8.326, 7.696], [3.393, 8.148, 10.326], [1.516, 6.285, 6.279], [4.034, 9.41, 12.506], [10.332, 9.89, 10.827], [4.183, 9.732, 8.195], [6.356, 0.977, 12.199], [0.881, 2.665, 6.063], [4.234, 6.1, 6.14], [9.5, 8.78, 9.971], [2.129, 4.781, 14.379], [5.421, 9.893, 10.44], [2.095, 7.208, 9.056], [3.01, 3.944, 6.67], [10.464, 6.344, 6.819], [6.355, 4.455, 5.456], [4.367, 0.51, 7.233], [10.257, 5.331, 12.06], [0.17, 0.735, 9.986], [6.314, 6.366, 9.277], [2.219, 2.569, 6.982], [7.271, 3.165, 5.87], [0.353, 2.172, 9.256], [5.6, 7.769, 8.996], [9.401, 7.14, 5.813], [5.075, 1.674, 8.136], [4.283, 8.934, 20.335], [9.551, 8.912, 23.924], [0.497, 9.026, 20.044], [6.103, 0.036, 18.821], [6.05, 7.448, 22.531], [9.776, 7.235, 19.808], [2.551, -0.329, 22.344], [2.551, 2.196, 22.532], [7.801, -0.295, 24.3], [6.309, 9.362, 20.365], [2.125, 0.519, 18.485], [0.845, 6.269, 20.668], [7.8, 6.329, 22.821], [4.299, 4.956, 24.292], [9.938, 0.11, 18.092], [4.269, 4.003, 17.716], [2.551, 8.913, 23.926], [4.302, 7.764, 24.352], [9.549, -0.335, 22.341], [5.859, 2.001, 19.881], [7.566, 0.82, 20.751], [10.639, 2.751, 16.993], [3.081, 5.764, 18.37], [8.064, 6.104, 20.744], [9.307, 4.088, 20.36], [4.301, -0.294, 24.296], [2.551, 7.446, 22.533], [7.245, 3.605, 20.099], [6.051, 4.922, 22.339], [2.581, 4.745, 20.182], [4.3, 1.081, 22.825], [9.55, 2.191, 22.536], [6.051, 3.665, 23.921], [7.798, 2.515, 24.351], [4.299, 6.332, 22.822], [0.865, 2.183, 18.751], [7.8, 7.763, 24.347], [4.243, 7.448, 18.785], [4.272, 1.027, 20.702], [0.802, 2.512, 24.351], [2.476, 3.408, 18.55], [6.052, 8.914, 23.924], [9.552, 7.442, 22.533], [0.798, 4.954, 24.301], [9.49, 0.136, 20.104], [4.227, 6.184, 20.717], [9.554, 4.915, 22.34], [2.518, -0.516, 20.227], [2.545, 4.92, 22.342], [4.301, 2.515, 24.35], [0.866, 0.922, 20.702], [0.898, 9.252, 17.735], [0.8, 6.326, 22.826], [4.851, 8.162, 17.053], [6.14, 5.401, 20.152], [9.108, 7.882, 13.206], [0.801, 7.762, 24.352], [7.8, 4.956, 24.292], [5.845, 5.28, 18.218], [2.55, 3.664, 23.924], [7.8, 1.078, 22.826], [1.554, -0.954, 15.94], [4.556, 3.786, 19.989], [0.801, 1.077, 22.825], [6.05, 2.198, 22.53], [8.374, 8.867, 19.96], [2.544, 8.528, 18.645], [9.474, 5.263, 18.802], [6.053, -0.328, 22.344], [9.551, 3.663, 23.924], [0.798, -0.297, 24.296], [6.93, 7.018, 14.878], [10.133, 7.662, 17.847], [7.559, 8.619, 17.081], [3.149, 2.634, 13.319], [7.842, 3.631, 16.976], [5.902, 2.456, 14.795], [9.402, 2.238, 19.483], [4.215, 0.311, 16.77], [5.567, 2.452, 17.954], [0.83, 3.663, 20.327], [4.43, 3.464, 14.644], [0.83, 5.28, 16.673], [4.129, 7.135, 14.765], [8.213, 6.318, 13.845], [7.335, 5.367, 12.466], [8.529, 2.874, 12.001], [4.802, 4.894, 15.869], [9.11, 5.225, 14.985], [6.21, 7.521, 19.477], [10.661, 1.044, 14.952]]}, "run_times": ["melt and quench of 2 cells with the learned potential PET-MAD, 64 runs (163 atoms): 2,093 to 5,482 s each on 4 vCPUs (AMD EPYC, Intel Xeon).", "r²SCAN relaxation, 128 runs (163 atoms): 359 to 2,235 s each on 16 vCPUs (AMD EPYC, Intel Xeon).", "HSE06 single point, 4 runs (163 atoms): 521 to 1,198 s each on 16 vCPUs (AMD EPYC, Intel Xeon)."]}